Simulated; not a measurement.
{"formula": "Sc2Cu2Sn", "space_group": "Cmmm", "property": "electric field gradients and quadrupole couplings", "method": {"name": "r²SCAN", "program": "dft", "known_error": "In our tests on 74 crystals, 83 quadrupole couplings of various elements lay typically 10% from the measured ones, and within 25% four times in five, though small ones can be far off."}, "notes": ["The gradients are for atoms at rest. Vzz is the tensor's principal value of largest size. A coupling is the size of eQVzz/h, for the isotope's tabulated quadrupole moment Q (Stone, IAEA, INDC(NDS)-0833, 2021).", "Spin–orbit coupling is left out, which can move the gradients at and beside Sn. In our tests it moved some heavy elements' by next to nothing, and Bi's in Bi₂Se₃ by over half."], "caution": "Some of these results are doubtful; see the notes after them.", "values": {"sites": {"Sc": {"Vzz_1e21_V_per_m2": -0.98, "asymmetry": 0.44, "isotope": "45Sc", "quadrupole_coupling_size_MHz": 5.23, "highest_NQR_line_MHz": 1.1}, "Cu": {"Vzz_1e21_V_per_m2": 6.32, "asymmetry": 0.82, "Vzz_axis": "along c", "isotope": "63Cu", "quadrupole_coupling_size_MHz": 33.6, "highest_NQR_line_MHz": 18.6}, "Sn": {"Vzz_1e21_V_per_m2": 16.4, "asymmetry": 0.1}}}, "structure": {"cell": {"a": 4.189, "b": 13.145, "c": 3.3}, "sites": [["Sc", "4i", 0, 0.1324, 0], ["Cu", "4j", 0, 0.2978, 0.5], ["Sn", "2c", 0.5, 0, 0.5]], "relaxed_in": "r²SCAN", "starting_structure": "a calculated one from the Alexandria database"}, "ground_state": {"method": "r²SCAN", "program": "dft", "energy_above_hull_meV_per_atom": 43, "magnetic_order": "none"}, "notes_on_the_results": {"notes": ["By Löwdin's projections, Cu's d orbitals hold 9.69 electrons, and dxy + dx²−y² − (dxz + dyz)/2 − dz² is −0.01, with z along the axis of Vzz. These counts move charge from anions to cations, so they compare only between sites with like neighbours, and to about 0.03 electron. A positive imbalance makes Vzz more positive, but uneven p orbitals, which aren't counted, often outweigh it.", "At Sc and Sn, a coarser mesh of k-points may change the gradient by up to a quarter, or by 0.04 × 10²¹ V/m² where it is small.", "Where the asymmetry is near 1, Vzz's sign and axis say little.", "The remaining notes are on the crystal's structure and ground state.", "Another structure of this formula, one from OQMD in space group P4/mbm, lies 18 meV per atom below the crystal."]}, "run_times": {"this_property": ["r²SCAN single point with electric field gradients (5 atoms, 4,410 k-points): 15 s on 16 vCPUs (AMD EPYC).", "r²SCAN single point with electric field gradients (5 atoms, 1,950 k-points): 27 s on 4 vCPUs (AMD EPYC).", "r²SCAN single point (5 atoms, 960 k-points): 20 s on 4 vCPUs (AMD EPYC).", "Together these used 7.1 vCPU-minutes."]}}